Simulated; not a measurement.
{"material": "amorphous Zr oxynitride with 45% N", "nominal_atomic_percent": {"N": 27.91, "O": 34.11, "Zr": 37.98}, "how_its_cells_were_made": "The learned potential PET-MAD-S 1.6 cooled 6 melts of about 100 atoms (starting temperature 3900 to 4300 K) at 87 to 280 K/ps, with its pressure corrected to DFT's, to 45% of their starting temperature, and then to 300 K in a few ps. VASP, in r²SCAN+rVV10 without spin, then relaxed each glass's atoms and volume at 0 K. Springs kept the hot anions from pairing. So fast a quench leaves more disorder than a real glass has, and the composition may really crystallise or unmix.", "cell": "Number 3 of 6. One cell's values scatter about the glass's.", "atoms_in_the_cell": {"N": 28, "O": 34, "Zr": 38}, "structure": {"method": "A learned potential's quench, last relaxed in r²SCAN+rVV10 by our DFT code.", "cubic_cell_side_angstrom": 10.802, "positions_angstrom": {"N": [[9.72, 5.85, 10.6], [7.17, 5.34, 0.24], [1.83, 6.45, 2.02], [4.7, 10.43, 5.14], [1.35, 4.11, 6.5], [3.95, 5.07, 5.34], [6.7, 2.51, 5.3], [0.13, 3.38, 1.21], [1.47, 8.75, 10.38], [10.17, 5.95, 7.85], [1.47, 3.17, 9.19], [10.45, 8.71, 7.91], [1.78, 9.98, 2.95], [0.57, 4.52, 3.96], [2.11, 9.84, 6.46], [10.34, 1.56, 5.39], [1.6, 1.88, 3.49], [9.56, 0.29, 0.1], [5.05, 7.78, 4.73], [0.12, 0.64, 8.61], [3.21, 2.62, 0.68], [3.21, 4.17, 2.8], [8.06, 0.94, 8.0], [4.23, 8.02, 2.12], [8.47, 2.78, 2.41], [10.31, 6.82, 5.2], [4.01, 4.54, 8.22], [7.82, 8.11, 5.32]], "O": [[8.74, 2.96, 10.14], [9.71, 0.16, 2.72], [6.85, 3.97, 8.19], [5.79, 5.26, 2.93], [4.44, 0.02, 2.53], [2.45, 7.47, 4.69], [6.9, 8.52, 10.79], [5.88, 2.51, 2.71], [4.43, 9.42, 10.6], [2.06, 1.6, 6.11], [2.13, 7.03, 7.45], [9.57, 8.51, 10.57], [1.3, 0.56, 0.55], [9.55, 3.34, 7.39], [9.92, 8.25, 2.38], [9.01, 3.69, 4.81], [7.27, 8.08, 2.54], [7.61, 9.05, 8.0], [5.4, 7.65, 7.31], [7.04, 10.59, 2.66], [4.58, 7.09, 9.63], [8.87, 5.74, 2.55], [5.08, 2.03, 7.91], [1.77, 5.98, 10.1], [4.25, 2.34, 5.38], [10.42, 9.5, 4.99], [2.95, 0.72, 8.71], [5.18, 10.16, 7.77], [4.06, 5.46, 0.6], [6.69, 0.77, 10.78], [5.41, 3.31, 10.3], [7.53, 10.79, 5.15], [7.52, 6.43, 8.46], [6.8, 5.2, 5.43]], "Zr": [[1.01, 0.22, 4.8], [3.85, 6.85, 6.28], [5.36, 3.81, 6.48], [8.14, 1.0, 1.42], [10.43, 2.75, 3.42], [2.04, 5.01, 8.23], [2.49, 3.45, 4.76], [6.17, 9.23, 6.11], [9.17, 10.26, 8.96], [8.75, 4.83, 8.86], [3.55, 2.57, 9.43], [5.69, 5.33, 9.6], [5.88, 0.97, 4.1], [5.65, 9.38, 1.43], [0.58, 2.27, 7.32], [1.58, 10.02, 8.6], [8.29, 7.22, 0.84], [8.93, 4.28, 1.0], [2.64, 1.01, 2.0], [8.74, 7.52, 7.14], [1.9, 4.51, 1.05], [6.85, 2.01, 9.17], [8.73, 9.42, 3.82], [0.85, 8.13, 6.13], [3.52, 9.2, 3.78], [5.7, 8.71, 9.1], [3.62, 6.12, 3.25], [10.35, 4.85, 5.89], [3.85, 0.65, 6.75], [4.87, 3.79, 1.49], [0.1, 7.22, 9.58], [0.1, 1.94, 10.47], [6.68, 6.83, 4.12], [3.13, 7.53, 0.31], [7.21, 3.83, 3.82], [0.03, 6.41, 3.2], [8.45, 1.81, 6.16], [0.11, 9.72, 1.16]]}}, "density": {"method": "The volume that VASP's r²SCAN+rVV10 gave after the learned potential's quench.", "known_error": "It was 4% from the measured density (root mean square) in 45 oxide glasses and dense films.", "g_per_cm3": 5.8}, "thermal_conductivity": {"method": "Calculated by the harmonic theory of Allen and Feldman, in r²SCAN+rVV10 without spin, by our plane-wave PAW DFT code. That relaxed the cell's atoms again at its volume, to 0.003 eV/Å, and found its force constants by perturbation theory, at 500 eV and Γ. They were interpolated to 4×4×4 wavevectors, with the long-ranged forces of the Born charges. A mode's diffusivity sums its couplings to the others by the heat flux, and we gave that sum's delta function a Gaussian's standard deviation of 1.1 meV, which is four spacings of the lower half of the modes. The modes have Bose–Einstein statistics, and the structure is frozen at every temperature. Anharmonicity, the long free paths of sound waves, any electrons' heat and a film's interfaces are left out.", "known_error": "It usually reads low, and it failed its check on films. For about 55 bulk oxide glasses at room temperature, it gave a median 0.8 of the measured value, and 0.65 to 1.1 for eight in ten. About a quarter of those were measured as diffusivities, which we multiplied by our own heat capacities. For 19 oxide and nitride films the median was 0.8 too, but that range was 0.5 to 1.6, and it predicted the changes between one laboratory's films no better than assuming none. In–Zn and In–Ga–Zn oxides read 0.45 to 0.75, and no oxide of Hf or Zr could be checked. Other temperatures are nearly unchecked, and the cold values can be much lower still, as Si₃N₄'s was at 100 K.", "at_300_k_w_per_m_k": 1.08, "along_x_y_and_z_at_300_k_w_per_m_k": [1.03, 1.14, 1.06], "by_temperature_w_per_m_k": {"100 K": 0.515, "150 K": 0.735, "200 K": 0.892, "250 K": 1.0, "300 K": 1.08, "400 K": 1.17, "500 K": 1.22, "600 K": 1.25}}, "dielectric_response": {"method": "Perturbation theory in r²SCAN+rVV10 by our DFT code, on a shifted 2×2×2 mesh, with the ions' part from the harmonic modes at Γ. One soft mode can dominate that part in a cell.", "known_error": "These weren't themselves checked against measurements. In 356 oxide cells both constants were a median 2% above those of a method in VASP, whose static constant erred by about 25% against measured oxides. That one was 1.6 to 1.8 times too high for five of nine films with much La or Zr, and only 0.4 to 0.6 of the four highest measured constants, those of Nb₂O₅, SrTa₂O₆, LaLuO₃ and a bismuth borate.", "electronic_dielectric_constant": 6.66, "static_dielectric_constant": 33.1, "mean_born_charges_e": {"N": -3.53, "O": -2.79, "Zr": 5.1}}, "notes_on_the_results": {"remarks": ["4 of the 6 melts showed Bragg peaks at first, and ended amorphous only when cooled again, faster."]}, "run_times": ["r²SCAN+rVV10 relaxation, perturbation theory with a field and Allen–Feldman sums in our DFT code (100 atoms): 509 s on 16 vCPUs (AMD EPYC)."]}